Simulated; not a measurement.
{"material": "perovskite SrTiO₃ with 3 Ba for Sr in 4 formula units, in the lowest arrangement found, as a (111) film at +2% biaxial strain", "wanted": "its permittivity, soft modes and gap, as a capacitor's dielectric", "series": ["perovskite SrTiO₃ with 3 Ba for Sr in 4 formula units, in the lowest arrangement found, as a (hkl) film at +2% biaxial strain: the film's plane changes", "perovskite SrTiO₃ with n times 1 Ba for Sr, in the lowest arrangement found, as a (111) film at +2% biaxial strain: the share changes", "perovskite SrTiO₃ with 3 Ba for Sr in 4 formula units, in the lowest arrangement found, as a (111) film under biaxial strain: the strain changes"], "method": "Plane-wave PAW DFT in VASP 6.6.1 (a patched build, r10), at 0 K and without spin, in a neutral periodic cell, SrBa₃Ti₄O₁₂. It has a cutoff of 600 eV, mostly the GW potentials, a correction for Pulay stress, and 16 k-points, moved a quarter of a step off Γ. The learned potential PET-MAD searched for distortions from 33 shaken starts, and PBEsol relaxed its lowest 3 minima and went on from the lowest. Each functional relaxed the atoms and the lattice itself, and went on downhill wherever a vibration at Γ was unstable, alone or with a strain, whose stiffness was taken from the learned potential. So only distortions with this cell's period were tried. The film is a bulk cell with no surfaces, which can stretch and shear out of its plane. Its strain is counted from the stress-free cell's lattice in the same functional, made cubic at its own volume, and is positive in tension. Force constants are by central differences: along all 57 directions in PBEsol, and along the soft and polar ones (11 in r²SCAN+rVV10 and 11 in the LDA) in the others, with PBEsol's between the rest. Optical permittivities and Born charges are by perturbation theory, which VASP doesn't have for meta-GGAs. So each permittivity that is labelled r²SCAN+rVV10 has that functional's structure and forces, but PBEsol's optical part and Born charges on that structure. For fields of 1 MV/cm, the atoms are relaxed at fixed strain under the field's forces on their zero-field Born charges, with the symmetry that the field leaves. Gaps are on a finer mesh through Γ. A hybrid's is for the r²SCAN+rVV10 structure, as PBEsol's gap there plus the hybrid's change from it on a coarse mesh. The dielectric-dependent hybrid is PBE0 with its share of exact exchange set to 1 over PBEsol's mean optical permittivity there.", "definitions": "Permittivities are relative and at fixed strain, for one domain with classical ions at 0 K, and have no part from moving walls, hopping defects or carriers. a, b and c are the conventional axes of the ideal perovskite structure, as this cell deforms them. Where it shears them, values along a, b and c are along the three perpendicular directions that lie nearest to them. A mean is a third of the trace. A numerical range is for every force constant being 0.1 eV/Å² stiffer or softer, and a permittivity is given as over a value where a direction that carries a dipole is too flat to resolve. The permittivity between two fields is the change in electric displacement over the change in field, each applied to the relaxed cell. An axis's soft mode is the lowest transverse vibration that gives at least a tenth of the ions' permittivity along it, or else the one that gives most. Where several give about a tenth, a slight change in the forces can change which that is. Even with no strain, a film's plane can split equal vibrations, and so their share. A negative frequency is an imaginary one. A polar distortion is one that allows a polarisation which the ions on their ideal sites wouldn't, and may be only a dopant's off-centring. Shifts are from the nearest ideal sites, less the anions' mean shift. Their polarisation has no part from the electrons, and includes that of the atoms that move around a dopant or vacancy, which isn't ferroelectricity. Space groups hold within 0.012 Å, and coordinations are Hoppe's effective ones. A cell's framework is the bonds of the cations on Ti's sites, up to 1.3 times each one's mean length. The cell counts as its phase while it keeps most of the ideal framework's bonds, gains few others, and keeps roughly its shape, so it may be tilted, distorted, or rebuilt around a dopant.", "known_errors": ["Against measurements, where the first method is judged by marks that were set beforehand. In these checks alone, a cell with any polar distortion counts as having a 1/ε of 0, since none of the measured crystals is ferroelectric.", "1/ε of titanates and KTaO₃ at room temperature, in r²SCAN+rVV10, PBEsol and the LDA: 5 values are off by a mean 46%, 61% and 32%, or with signs −43%, −61% and −12% (mark 20%). That misses. Scored again afterwards, with each polar cell's own permittivity: 5 values are off by a mean 36%, 42% and 32%, or with signs −33%, −41% and −12%.", "1/ε of rutile, titanates and BaZrO₃ under 50 K, in r²SCAN+rVV10, PBEsol and the LDA: 6 values are off by a mean 32%, 49% and 31%, or with signs −27%, −49% and −2.7% (mark 20%). That misses.", "1/ε between undoped oxides or their axes, in r²SCAN+rVV10, PBEsol and the LDA: 20 changes are off by 23%, 24% and 26% of their mean size (mark 50%); the sign is right in 20, 20 and 20 of 20 (mark 80%). That passes. Scored again afterwards, with each polar cell's own permittivity: 20 changes are off by 24%, 26% and 26% of their mean size; the sign is right in 20, 19 and 20 of 20.", "1/ε with doping or alloying, in rutile, perovskites and MgO, where Al in rutile has only a sign, in r²SCAN+rVV10, PBEsol and the LDA: 7 changes are off by 132%, 122% and 136% of their mean size (mark 50%); the sign is right in 8, 5 and 7 of 10 (mark 80%). That misses. Scored again afterwards, with each polar cell's own permittivity: 7 changes are off by 62%, 72% and 63% of their mean size; the sign is right in 8, 6 and 7 of 10.", "Whether a crystal, alloy or strained film is ferroelectric when cold, in r²SCAN+rVV10, PBEsol and the LDA: it's right in 17, 15 and 17 of 19 (mark 80%). That passes.", "Anatase's soft mode under strain, with no measurement on strained rutile, in r²SCAN+rVV10, PBEsol and the LDA: 3 changes are off by 113%, 121% and 62% of their mean size (mark 50%); the sign is right in 3, 3 and 3 of 3 (mark 100%). That misses.", "SrTiO₃'s permittivity between ±1 MV/cm at room temperature, from a fit that is probably extrapolated, and which of two directions in rutile a field lowers more, in r²SCAN+rVV10, PBEsol and the LDA: 1 value is off by 39%, 54% and 17%, or with signs 39%, 54% and 17% (mark 30%); the sign is right in 1, 1 and 1 of 1 (mark 100%). That misses.", "Undoped oxides' soft modes at room temperature, in r²SCAN+rVV10, PBEsol and the LDA: 11 values are off by a mean 17%, 27% and 15%, or with signs −14%, −27% and −9% (mark 15%). That misses.", "Lattice constants from rutile to RuO₂, IrO₂ and SnO₂, in r²SCAN+rVV10, PBEsol and the LDA: 6 changes are off by 10%, 17% and 16% of their mean size (mark 20%); the sign is right in 6, 6 and 6 of 6 (mark 100%). That passes.", "Undoped oxides' lattice constants at room temperature, in r²SCAN+rVV10, PBEsol and the LDA: 12 values are off by a mean 0.2%, 0.3% and 1.2%, or with signs −0.2%, −0.3% and −1.2% (mark 0.5%). That passes.", "Undoped oxides' optical permittivity, which for the first method is PBEsol's on its structure, in r²SCAN+rVV10, PBEsol and the LDA: 7 values are off by a mean 15%, 16% and 15%, or with signs 15%, 16% and 15% (mark 10%). That misses.", "Undoped oxides' gaps, mostly optical ones, in HSE06, the dielectric-dependent hybrid, r²SCAN+rVV10, PBEsol and the LDA: 18 values are off by a mean 8%, 6%, 29%, 42% and 40%, or with signs −2.6%, 3.0%, −29%, −42% and −40% (mark 10%); 11 changes are off by 38%, 20%, 38%, 48% and 43% of their mean size (mark 50%); the sign is right in 10, 11, 10, 9 and 10 of 11 (mark 80%). That passes.", "Undoped SrTiO₃ is slightly ferroelectric here in r²SCAN+rVV10 and PBEsol, but not in the LDA, so a change that undoes this can raise its permittivity. The real crystal isn't polar even when cold, because of its ions' quantum motion, which is left out here.", "A ferroelectric cell's permittivity is that of one frozen domain. So a dopant or strain that makes it more polar can lower it here, and yet raise it at room temperature, by bringing the Curie point nearer. No such permittivity has a check against measurements.", "A finer k-mesh moved a soft mode's force constant by up to 0.1 eV/Å² in rutile, anatase and SrTiO₃, which is about 3% of a permittivity of 100, and 30% of one of 1,000. Equivalent axes can differ by as much. Four cases were repeated whole on finer meshes, which moved their gaps by under 1%.", "In the first 63 repeats in Quantum ESPRESSO, with other potentials, PBEsol's 1/ε differed by a median 3%. Soft crystals differed more: KTaO₃'s permittivity was about 330 here and 2,500 there, and BaO's 109 and 75.", "A doped cell is one arrangement, and not an average over them. So the arrangement, and the cell's shape, can decide the sign of a change, and of a trend with the share.", "The learned potential slightly favours polar forms. Of the first 135 cells that were searched again from another seed, two ended lower, by 1 and 4 meV per formula unit. "], "doubts": ["Some of these results are doubtful; see the notes after them."], "static_permittivity_normal_to_the_film": {"r²SCAN+rVV10": 41.9, "PBEsol": 45.7, "LDA": 58.9}, "static_permittivity_along_a_b_c": {"r²SCAN+rVV10": [43.4, 43.4, 40.5], "PBEsol": [49.0, 49.0, 44.4], "LDA": [68.9, 68.9, 54.8]}, "mean_static_permittivity": {"r²SCAN+rVV10": 42.4, "PBEsol": 47.5, "LDA": 64.2}, "principal_static_permittivities": {"r²SCAN+rVV10": [25.4, 45.4, 56.4], "PBEsol": [28.5, 49.5, 64.5], "LDA": [38.4, 62.0, 92.1]}, "optical_permittivity_along_a_b_c": {"PBEsol on the r²SCAN+rVV10 structure": [5.67, 5.67, 5.7], "PBEsol": [5.72, 5.72, 5.74], "LDA": [5.97, 5.97, 5.95]}, "normal to the film": {"static_permittivity's_numerical_range": {"r²SCAN+rVV10": [41.2, 42.6], "PBEsol": [44.8, 46.6], "LDA": [57.6, 60.3]}, "permittivity_between_fields_of_±1_MV_per_cm": {"r²SCAN+rVV10": 42.0, "PBEsol": 45.8, "LDA": 60.7}, "polarisation_gained_in_each_field_uC_per_cm2": {"r²SCAN+rVV10": [3.65, 3.61], "PBEsol": [3.98, 3.95], "LDA": [5.23, 5.34]}, "energy_stored_in_each_field_J_per_cm3": {"r²SCAN+rVV10": [1.82, 1.81], "PBEsol": [1.99, 1.96], "LDA": [2.64, 2.72]}}, "soft_mode_along_a_b_c_per_cm": {"r²SCAN+rVV10": [151, 151, 158], "PBEsol": [231, 231, 148], "LDA": [81, 81, 155]}, "its_share_of_the_ions'_permittivity": {"r²SCAN+rVV10": [0.15, 0.15, 0.13], "PBEsol": [0.36, 0.36, 0.16], "LDA": [0.12, 0.12, 0.15]}, "the_cell's_lowest_and_highest_optical_vibration_per_cm": {"PBEsol": [77, 768]}, "gap_eV": {"r²SCAN+rVV10": 2.81, "PBEsol": 2.4, "LDA": 2.19, "HSE06": 3.93, "dielectric-dependent hybrid": 4.01}, "dielectric-dependent_hybrid's_share_of_exact_exchange": 0.176, "space_group": {"r²SCAN+rVV10": "Pm, with a polar distortion", "PBEsol": "Pm, with a polar distortion", "LDA": "Pm, with a polar distortion"}, "a_b_c_A": {"r²SCAN+rVV10": [4.029, 4.029, 4.01], "PBEsol": [4.015, 4.015, 3.998], "LDA": [3.969, 3.969, 3.962]}, "angles_deg": {"r²SCAN+rVV10": [91.1, 91.1, 90.8], "PBEsol": [91.1, 91.1, 90.9], "LDA": [91.1, 91.1, 91.0]}, "volume_per_formula_unit_A3": {"r²SCAN+rVV10": 65.07, "PBEsol": 64.43, "LDA": 62.38}, "mean_polar_shift_of_Ti_along_a_b_c_A": {"r²SCAN+rVV10": [0.125, 0.125, -0.124], "PBEsol": [0.123, 0.123, -0.123], "LDA": [0.098, 0.098, -0.105]}, "polarisation_of_the_ions'_shifts_by_formal_charges_uC_per_cm2": {"r²SCAN+rVV10": 28.1, "PBEsol": 28.3, "LDA": 23.9}, "mean_angle_at_the_anions_that_join_octahedra_deg": {"r²SCAN+rVV10": 170.8, "PBEsol": 170.8, "LDA": 172.3}, "as_a_film": {"normal_along_a_b_c": [0.58, 0.58, 0.58], "mean_stress_in_the_plane_GPa": {"r²SCAN+rVV10": 5.6, "PBEsol": 5.3, "LDA": 6.2}, "energy_over_the_stress-free_cell_meV_per_formula_unit": {"r²SCAN+rVV10": 45.7, "PBEsol": 43.1, "LDA": 49.0}}, "what_explains_them_in_r²SCAN+rVV10": {"by_element": {"Ba": {"mean_bond_A": 2.846, "shortest_bond_A": 2.748, "coordination": 11.8, "largest_shift_A": 0.13, "mean_PBEsol_born_charge_along_a_b_c_e": [2.78, 2.78, 2.77]}, "Sr": {"mean_bond_A": 2.8, "shortest_bond_A": 2.659, "coordination": 11.4, "largest_shift_A": 0.18, "mean_PBEsol_born_charge_along_a_b_c_e": [2.61, 2.61, 2.61]}, "Ti": {"mean_bond_A": 1.942, "shortest_bond_A": 1.854, "coordination": 4.9, "largest_shift_A": 0.23, "mean_PBEsol_born_charge_along_a_b_c_e": [5.92, 5.92, 6.01]}, "O": {"largest_shift_A": 0.05, "mean_PBEsol_born_charge_along_a_b_c_e": [-2.89, -2.89, -2.91]}}, "framework's_bonds": {"ideal": 24, "lost": 0, "new": 0}, "valence_edge": {"over_the_mean_potential_at_the_oxygen_cores_eV": 122.09, "elements'_shares": {"O": 0.99}}, "conduction_edge": {"over_the_mean_potential_at_the_oxygen_cores_eV": 124.9, "elements'_shares": {"Ti": 0.87, "O": 0.11}}}, "changes": {"from": "perovskite SrTiO₃ with 3 Ba for Sr in 4 formula units, in the lowest arrangement found, as a (111) film at 0% biaxial strain", "1000 over the static permittivity normal to the film": {"r²SCAN+rVV10": 11.8, "PBEsol": 10.9, "LDA": 10.6, "methods_agree_on_the_sign": "yes"}, "1000 over the mean static permittivity": {"r²SCAN+rVV10": 9.5, "PBEsol": 8.4, "LDA": 8.3, "methods_agree_on_the_sign": "yes"}, "the permittivity between fields of ±1 MV/cm normal to the film": {"r²SCAN+rVV10": -139.0, "PBEsol": -140.2, "LDA": -302.3, "methods_agree_on_the_sign": "yes"}, "the gap, in eV": {"r²SCAN+rVV10": 0.21, "PBEsol": 0.21, "LDA": 0.17, "HSE06": 0.22, "dielectric-dependent hybrid": 0.3, "methods_agree_on_the_sign": "yes"}}, "r²SCAN+rVV10_structure": {"cell_A": [[4.0, 4.0, -0.095], [4.058, -4.058, 0.0], [0.058, 0.058, -8.02]], "fractional_positions": {"Ba": "0.0078 0.0000 0.5041; 0.5069 0.5000 0.5038; 0.5070 0.5000 0.0033", "Sr": "0.0162 0.0000 0.0080", "Ti": "0.0196 0.5000 0.7634; 0.0207 0.5000 0.2575; 0.5207 0.0000 0.7629; 0.5228 0.0000 0.2570", "O": "0.9930 0.5000 0.4914; 0.9929 0.5000 0.9942; 0.2368 0.2534 0.7506; 0.4944 0.0000 0.4913; 0.2371 0.2532 0.2424; 0.4862 0.0000 0.9941; 0.2368 0.7466 0.7506; 0.2371 0.7468 0.2424; 0.7397 0.2439 0.7500; 0.7397 0.7561 0.7500; 0.7423 0.2425 0.2415; 0.7423 0.7575 0.2415"}}, "notes_on_the_results": {"doubts": ["The dopants have one of several orientations to the film, the same at every strain. In the stress-free cell, PBEsol's permittivity is 46.4 normal to this plane, and 46.4 to 89.2 over the planes that are equivalent without dopants or distortions.", "In r²SCAN+rVV10, PBEsol and the LDA the cell is polar, so its permittivity may be a frozen ferroelectric's, and far from that at room temperature."]}, "run_times": ["a search with the learned potential PET-MAD, 2 runs (20 atoms): 62 to 95 s each on 16 vCPUs (AMD EPYC, Intel Xeon).", "PBEsol relaxation in VASP, 8 runs (20 atoms): 146 to 537 s each on 16 vCPUs (AMD EPYC, Intel Xeon).", "PBEsol forces on displaced atoms in VASP, 8 runs (20 atoms): 702 to 1,488 s each on 16 vCPUs (AMD EPYC, Intel Xeon).", "r²SCAN+rVV10 relaxation in VASP, 2 runs (20 atoms): 953 to 1,012 s each on 16 vCPUs (AMD EPYC).", "PBEsol permittivity and Born charges by perturbation theory in VASP, 3 runs (20 atoms): 747 to 1,709 s each on 16 vCPUs (AMD EPYC).", "r²SCAN+rVV10 forces on displaced atoms in VASP, 9 runs (20 atoms): 607 to 1,140 s each on 16 vCPUs (AMD EPYC, Intel Xeon).", "r²SCAN+rVV10 relaxation under constant forces in VASP, 2 runs (20 atoms): 586 to 763 s each on 16 vCPUs (AMD EPYC).", "r²SCAN+rVV10 levels on a fine mesh in VASP (20 atoms): 424 s on 16 vCPUs (AMD EPYC).", "PBEsol relaxation under constant forces in VASP, 2 runs (20 atoms): 236 to 238 s each on 16 vCPUs (AMD EPYC).", "PBEsol levels on a fine mesh in VASP, 3 runs (20 atoms): 173 to 275 s each on 16 vCPUs (AMD EPYC).", "LDA relaxation in VASP, 2 runs (20 atoms): 226 to 351 s each on 16 vCPUs (AMD EPYC).", "LDA forces on displaced atoms in VASP, 4 runs (20 atoms): 208 to 809 s each on 16 vCPUs (AMD EPYC).", "LDA permittivity and Born charges by perturbation theory in VASP (20 atoms): 792 s on 16 vCPUs (AMD EPYC).", "LDA relaxation under constant forces in VASP, 2 runs (20 atoms): 213 to 274 s each on 16 vCPUs (AMD EPYC, Intel Xeon).", "LDA levels on a fine mesh in VASP (20 atoms): 145 s on 16 vCPUs (AMD EPYC).", "HSE06 single point in VASP, 2 runs (20 atoms): 292 to 478 s each on 32 vCPUs (AMD EPYC, Intel Xeon).", "dielectric-dependent hybrid single point in VASP (20 atoms): 352 s on 32 vCPUs (AMD EPYC)."]}